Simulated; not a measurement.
{"film": "amorphous In–Zn oxide (In:Zn = 1:2)", "defect": "one added H", "method": "Plane-wave PAW DFT in VASP 6.6.1, with the potentials In_d, Ga_d_GW, Zn, O and H, at 450 eV, in a periodic amorphous cell of about 72 metal atoms, made self-consistent at the one k-point (¼, ¼, ¼). Each run begins with a rough one in PBEsol, which in a charged cell gives a BRMIX warning, as it starts from neutral atoms. Every run is a single point at a structure that r²SCAN relaxed in our DFT code, in a cell that a learned potential had quenched. A defect's structure is a minimum from a search about one site. It needn't be the lowest there, nor its charge the stable one. The cell has one defect for about 100 O, and a uniform background cancels any charge. Its O are matched to the perfect film's by the least movement, which also names any vacant site, and a distance from the defect is from the nearest of that site and its H. r²SCAN and LAK are meta-GGAs, and HSE06 is a screened hybrid. A shift is a core electron's binding energy, as XPS sees it, less its element's mean in the perfect cell. An initial-state shift has no hole, and is that of the depth of r²SCAN's 1s level, for the metals too. A shift with the hole comes from the cost in total energy of taking an electron from one atom's O 1s, In 3d, Ga 2p or Zn 2p shell and out of the cell, while the valence electrons relax, without spin, and the atoms and the other core electrons are held. That cost less the 1s level's depth is set against its mean over eight O, or two atoms of that metal, drawn at random from the perfect cell, and the difference is added to the initial-state shift. A defect's cell is aligned with the perfect one on the levels of the half of the atoms that lie furthest from the defect. The atoms described are any hydroxyl's O, the nearest metal to any H on metal and, where electrons are trapped, the nearby metal or pair of metals whose spheres gain most s electrons in r²SCAN. Beside an H, those must also match the metals that hold the electrons in our DFT code. If that leaves no O or no metal, the most changed one is added, which is that within 4 Å whose 1s level the defect moves most, up or down. In, Ga and Zn count as bonded to O within 2.65, 2.35 and 2.5 Å, and to H within 2.45, 2.2 and 2.25, and H to O within 1.3.", "film's_making": "The film is modelled by 7 cubic, periodic and stoichiometric cells of 156 atoms, with no surface and no hydrogen of their own. A learned potential cooled each from a melt, at 10 K/ps from 1,900 to 700 K, at no pressure. 1 more of this film's cells was dropped for beginning to crystallise. r²SCAN relaxed the cells to zero pressure, though a cube keeps a shear stress of about 1 GPa, and aged them: it put a vacancy (neutral, and +2) or a proton at each O, or a hydride beside each metal atom, relaxed, undid that and relaxed again, and kept any form that was over 0.04 eV lower with no O–O or metal–metal bond. A wider search can still find lower ones. A sputtered or ALD film isn't made so, and its structure may differ.", "known_errors": "An initial-state shift can have the wrong sign beside a defect: in our first 450 or so defects, r²SCAN's hole added 0.4 to 1.0 eV at a hydroxyl, and took 0.3 to 1.0 eV from a metal with trapped electrons, 0.2 ± 0.1 from a hydride's metal and 0.1 ± 0.2 from an O beside a vacancy. Beside a charged defect that was alone, with no free carriers, the shifts would be roughly 0.2 eV higher for each positive charge and lower for each negative one, which can be 100% of them, and that isn't added. The few drawn atoms leave the zero of the shifts with a hole unsure by about 0.04 eV, or 8% of a shift of 0.5 eV. In five defects' cells, a cutoff of 600 eV or four k-points moved r²SCAN's shifts by at most 0.01 eV, or 2% of their mean size. Between gases, such shifts were within about 5% of those of PySCF with all electrons, though each metal had only two or three gases. No larger cell was tried, and no second code has repeated a film.", "lab_check": "Against hydroxyls' measured O 1s shifts in eight crystalline hydroxides and oxyhydroxides, r²SCAN's were 14% (0.16 eV) off on average, mostly too small, which passes our bar of 25%. LAK's and HSE06's were 12% off. In amorphous InGaZnO₄, ZnGa₂O₄ and ZnAl₂O₄, seven separations of O 1s from a metal's line, less the same in that metal's own oxide, were 92% (0.23 eV) off in r²SCAN, which misses that bar, though the sources themselves scatter by 0.1 to 0.3 eV. The shifts of metal–metal bonds in GaSe and InSe had the right sign and were 33% too small, but are too few for a test. No shift at a vacancy or a hydride was checked.", "series": "XPS shifts: added H atoms in amorphous In–Zn oxide (In:Zn = 1:2)", "cell": {"name": "cell 3, site 97", "atoms_with_no_defect": "In24 Zn48 O84", "side_Å": 12.44, "film's_density_g/cm³": 6.17}, "charge": "+1", "hydrogen_is": "a hydroxyl", "atoms_within_4_Å_of_the_defect_or_described_below,_by_their_numbers_in_this_cell,_xyz_in_Å": "H 156: 0.00 0.00 0.00; O 120: -0.59 -0.76 0.07; O 127: 0.98 0.93 -1.44; Zn 30: -0.85 1.76 -1.50; Zn 42: 1.84 1.63 0.36; Zn 69: -2.40 -0.66 -1.04; Zn 28: -1.89 -1.00 1.67; In 17: 1.39 -1.09 -2.19; In 5: 0.55 -2.75 0.66; O 78: 0.55 2.29 1.71; O 149: 2.50 0.24 1.56; O 139: 2.09 -2.19 -0.62; O 111: -2.82 1.24 -1.33; In 12: 1.15 -0.29 3.15; O 119: -2.98 0.67 1.52; O 97: -0.95 -0.12 3.32; O 73: 1.59 -2.17 2.37; Zn 40: 3.25 -1.36 0.73; O 117: -3.06 -1.98 0.21; O 129: -1.18 -2.80 2.07; O 142: -0.74 -3.52 -0.80; O 74: -0.63 3.62 -1.10; In 21: -1.77 1.82 2.93; O 134: -2.30 -1.52 -2.82; O 107: -1.01 1.71 -3.46", "about_this_form": ["A wider search in r²SCAN has since found a lower form at this site and charge."], "atoms": [{"line": "O 1s of atom 120", "is": "a hydroxyl's O", "neighbours_(and_how_many_O_each_metal_has)": "Zn at 2.07 Å (5 O), Zn at 2.13 Å (4 O), In at 2.36 Å (6 O); H at 0.968 Å", "from_the_defect_Å": 0.97, "in_the_perfect_film": "Zn at 1.97 Å (4 O), Zn at 2.02 Å (4 O), Zn at 2.12 Å (5 O), In at 2.44 Å (6 O)", "moved_from_there_Å": 0.7, "initial-state_shift_in_r²SCAN_eV": 0.72, "of_which_the_change_from_the_perfect_film_eV": 0.84, "shift_with_the_hole_eV": {"r²SCAN": 1.4, "LAK": 1.6, "HSE06": 1.43}}, {"line": "Zn 2p of atom 69", "is": "the most changed metal within 4 Å", "neighbours": "O at 1.93, 1.97, 1.98 and 2.13 Å; nearest metal Zn at 2.78 Å", "from_the_defect_Å": 2.7, "in_the_perfect_film": "O at 1.96, 1.98, 1.98 and 2.02 Å; nearest metal Zn at 2.69 Å", "moved_from_there_Å": 0.28, "initial-state_shift_in_r²SCAN_eV": 0.26, "of_which_the_change_from_the_perfect_film_eV": 0.38, "shift_with_the_hole_eV": {"r²SCAN": 0.37, "LAK": 0.4, "HSE06": 0.4}}], "other_atoms_within_4_Å": {"columns": "the atom (and its neighbours), its distance from the defect in Å, its initial-state shift in r²SCAN, and the change in that from the perfect film, in eV", "rows": ["O 127 (In2Zn2, was In2Zn3) 1.97 0.31 0.39", "Zn 30 (4 O) 2.46 0.28 0.24", "Zn 42 (4 O) 2.48 0.10 -0.09", "Zn 28 (5 O) 2.71 0.02 -0.15", "In 17 (5 O, was 6 O) 2.81 0.12 -0.01", "In 5 (6 O, was 5 O) 2.88 -0.43 -0.29", "O 78 (In2Zn, was In3Zn) 2.91 -0.15 0.01", "O 149 (InZn3) 2.95 0.03 -0.04", "O 139 (In2Zn) 3.09 -0.26 -0.09", "O 111 (In2Zn2) 3.36 0.46 0.46", "In 12 (5 O) 3.37 0.27 0.04", "O 119 (In2Zn2) 3.41 -0.01 0.01", "O 97 (In2Zn2) 3.46 0.55 0.09", "O 73 (In2Zn3) 3.58 -0.53 -0.07", "Zn 40 (5 O) 3.60 -0.55 -0.02", "O 117 (InZn3) 3.65 -0.23 0.03", "O 129 (In2Zn2) 3.68 -0.11 -0.26", "O 142 (In3) 3.68 -0.62 -0.15", "O 74 (InZn2) 3.83 -0.23 0.07", "In 21 (5 O, was 6 O) 3.88 -0.13 0.00", "O 134 (In3Zn) 3.95 0.45 0.06", "O 107 (In2Zn2) 3.99 0.00 0.30"]}, "initial-state_shifts_in_r²SCAN_of_the_cell's_83_O_other_than_a_hydroxyl's": {"mean_change_from_the_perfect_film_of_the_14_within_4_Å_eV": 0.06, "greatest_eV": {"here": 0.61, "at_the_same_sites_in_the_perfect_film": 0.63}, "number_over_+0.8_eV": {"here": 0, "at_the_same_sites_in_the_perfect_film": 0}}, "rough_addition_to_the_shifts_beside_the_defect_if_it_were_alone,_with_no_background_or_free_carriers,_as_a_point_charge_in_the_film's_calculated_static_permittivity_eV": 0.19, "mean_seconds_for_one_hole_on_16_vCPUs,_with_the_last_two_starting_from_r²SCAN's_orbitals": {"the start in PBEsol": 216, "r²SCAN": 484, "LAK": 466, "HSE06": 2368}, "run_times": ["r²SCAN ground state, with core levels and field gradients, in VASP, 2 runs (156 to 157 atoms): 632 to 751 s each on 16 vCPUs (AMD EPYC).", "single points with a core hole in r²SCAN, then LAK, then HSE06, in VASP, 2 runs (157 atoms): 3,273 to 3,800 s each on 16 vCPUs (AMD EPYC, Intel Xeon).", "LAK ground state, with core levels and field gradients, in VASP (157 atoms): 1,080 s on 16 vCPUs (AMD EPYC).", "HSE06 ground state, with core levels and field gradients, in VASP (157 atoms): 2,146 s on 16 vCPUs (AMD EPYC)."]}